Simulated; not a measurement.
{"formula": "Sc2MgZn2", "space_group": "P4/mbm", "property": "Bader charges", "method": {"name": "r²SCAN, with Bader's analysis of the density", "program": "our DFT code", "known_error": "In our tests on over 100 crystals, our DFT code's and VASP's mean charges of an element differed by 0.01 e in the median, and by about 0.3 e at most, in perchlorates, where our DFT code's match a calculation with all the electrons."}, "notes": ["A Bader charge is not an oxidation state: in a salt it's usually smaller, and in an alloy it also counts how the atoms share the space.", "Our own script averages the atoms' charges, and gives any maximum of the density on a bond between two like atoms of a non-metal or metalloid to those atoms.", "Electrons between the atoms, as in an electride, count as an atom's unless the density has a maximum there."], "values": {"mean_charges_e": {"Sc": 1.43, "Mg": 1.18, "Zn": -2.02}, "mean_basin_volumes_Å3": {"Sc": 13.2, "Mg": 10.4, "Zn": 30.6}}, "structure": {"cell": {"a": 7.388, "c": 3.595}, "sites": [["Sc", "4g", 0.1673, 0.6673, 0], ["Mg", "2b", 0, 0, 0.5], ["Zn", "4h", 0.3732, 0.8732, 0.5]], "relaxed_in": "r²SCAN", "starting_structure": "a calculated one from the Alexandria database"}, "ground_state": {"method": "r²SCAN", "program": "our DFT code", "energy_above_hull_meV_per_atom": 16, "magnetic_order": "none"}, "run_times": {"this_property": ["Our DFT code, r²SCAN single point with Bader charges (10 atoms, 448 k-points): 22 s on 4 vCPUs (AMD EPYC)."]}}